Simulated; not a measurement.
{"formula": "ZrTaSe4", "space_group": "C2/m", "property": "optical response and colour of a metal", "method": {"name": "r²SCAN+rVV10", "program": "dft", "known_error": "In our tests on 21 metals, its reflectance near 633 nm missed the measured one by 4 percentage points in the median, but by 19 to 28 in copper, TiN and AuAl₂, and in an earlier test by 38 in VN."}, "notes": ["The spectrum is that of independent particles, without local fields or spin–orbit coupling. The free electrons' damping isn't calculated, but taken as 0.1 eV. The transitions between bands are smeared by 0.1 eV, and their lifetimes, which would smooth peaks and dips, are left out.", "A reflectance is a flat surface's at normal incidence, and the colour is that of its mirror reflection in daylight. They and ε are means over polarisations. The film is free-standing and has that mean ε, and the sunlight is AM1.5G. The sphere is far smaller than the wavelength, and a value for a range is a mean over photon energy. The dip is the lowest clear local minimum from 390 to 750 nm, and its place is only rough.", "Local fields would change ε most for light polarised perpendicular to its layers.", "The lowest plasmon is taken as the first energy at which ε₁ rises through zero with an ε₂ under 2, or under 5 if that zero is sharp. The strongest peak of energy loss can lie far higher. Over 8 eV ε₁ often grazes zero, so the plasmon can be many eV wide, and another zero could have counted. Its energy hasn't been tested against measurement."], "structure": {"cell": {"a": 14.01, "b": 3.617, "c": 6.3, "beta": 117.11}, "sites": [["Zr", "2a", 0, 0, 0], ["Ta", "2d", 0, 0.5, 0.5], ["Se", "4i", 0.1282, 0, 0.4715], ["Se", "4i", 0.3702, 0, 0.046]], "relaxed_in": "r²SCAN+rVV10", "starting_structure": "a calculated one from the Alexandria database"}, "values": {"unscreened_plasma_energy_of_free_electrons_eV": 3.43, "least_unscreened_plasma_energy_over_polarisations_eV": 1.14, "polarisation_of_plasmon_and_onset": "in the direction in which the crystal conducts best", "lowest_plasmon_eV": 19.85, "interband_onset_eV": null, "reflectance_percent": {"450 nm": 26, "550 nm": 38, "633 nm": 43, "650 nm": 42}, "permittivity_at_633_nm": {"ε1": 2.1, "ε2": 11}, "dip_in_reflectance": {"wavelength_nm": 400, "reflectance_percent": 20}, "interband_ε2": {"0.5 eV": 2.4, "0.75 eV": 2.7, "1 eV": 4.2, "1.25 eV": 8.1, "1.5 eV": 11, "2 eV": 10, "3 eV": 3.6, "5 eV": 9.6}, "colour_CIELAB": {"L*": 68, "a*": 0, "b*": 16, "C*": 16}, "sunlight_absorbed_by_an_opaque_piece_percent": 61, "daylight_through_a_10_nm_film_percent": 49, "width_of_hyperbolic_range_eV": 0.46, "absorption_of_a_small_sphere_in_water_um2_per_um3": {"400 to 700 nm": 20, "700 to 1350 nm": 6.6}, "mean_interband_ε2_from_800_to_2500_nm": 5.7}, "ground_state": {"method": "r²SCAN+rVV10", "program": "dft", "energy_above_hull_meV_per_atom": 39, "magnetic_order": "none"}, "notes_on_the_results": {"notes": ["The free electrons' plasma energy is 3.43 eV (4.3 along b, 3.9 along c and 1.1 perpendicular to the bc plane). The plasmon is given for light polarised in the direction in which the crystal conducts best. That polarisation's ε₁ first rises through zero at 0.99 eV, but with an ε₂ of 7.0 that is too damped to count as a plasmon. The lowest zero that is sharp, or has little loss, is the plasmon at 19.85 eV.", "Up to 8 eV, the mean ε₂ of the transitions between bands has local peaks of 12 at 1.8 eV and 11 at 5.8 eV. For light polarised in the direction in which the crystal conducts best, the ε₂ of the transitions between bands is already over 1 at 0.3 eV, the lowest energy that is looked at, so no onset is given. A clear window, in which it stays under 1 just above the plasmon, is looked for only where the plasmon lies under 5 eV.", "At 633 nm, by axis, ε is −2.6 + 16i along c, 0.31 + 13i along b and 8.5 + 4.9i perpendicular to the bc plane. Depending on the polarisation, the reflectance runs from 28 to 53%, a contrast of 25 points.", "Between 0.5 and 5 eV, a small sphere of it in water absorbs with its most prominent peak at 2.67 eV, where its cross-section for each volume is 27 μm² per μm³ and ε is 0.24 + 5.1i for the polarisation that absorbs most. The sphere's plasmon needs ε₁ near −3.5 and a small ε₂.", "From 0.43 eV to 0.89 eV the crystal is hyperbolic: ε₁ is negative for one polarisation and positive for another, and in both larger in size than ε₂. The loss matters least at 0.62 eV, where ε is −35 + 9.3i along b and 6.8 + 0.87i perpendicular to the bc plane. Its lower end is set by the positive ε₁, and just beyond it ε is 2.2 + 2.3i perpendicular to the bc plane. Its upper end is set by the negative ε₁, and just beyond it ε is −4.8 + 4.9i along b."]}, "run_times": {"this_property": ["r²SCAN+rVV10 single point with independent-particle optics (6 atoms, 432 k-points, 97 bands, k·p interpolation between the k-points): 87 s on 4 vCPUs (AMD EPYC)."]}}